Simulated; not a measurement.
{"step": "CH3NHCCH2* → CH2CNHCH2* + H*", "face": "Co(0001)", "about": "Part of a network of reactions for the thermal atomic layer deposition of Co on itself. The slab was cut from the crystal at rev-vdW-DF2's lattice (a = 2.478, c = 4.003 Å), and is 6.0 Å thick, with its lowest 50% of atoms held. It's a magnet in rev-vdW-DF2, with up to 1.7 μB on an atom, and the learned potentials that proposed its structures take no spin. In rev-vdW-DF2's tests of this slab with Cl, CO and an adatom, a finer k-mesh than the energies' moved an energy of adsorption by up to 0.02 eV (1.2%), a wider cell (where the site was the same) by 0.01 eV (0.7%), and more held layers by 0.02 eV (0.9%), where the percentages are of those energies' mean size. r²SCAN+rVV10 makes the clean slab a stronger magnet than rev-vdW-DF2 does (1.80 μB an atom against 1.67), and can stand apart on it: counted from CH₄ and H₂, it puts a C atom 0.67 eV higher, against at most 0.13 on the pure metals without spin.", "method": "Plane-wave PAW DFT in our DFT code. rev-vdW-DF2 made the structures and vibrations, from starts that learned potentials proposed, and r²SCAN+rVV10, optB88-vdW and RPBE are single points on those structures. optB88-vdW is close kin to rev-vdW-DF2, so their agreement shows little, and RPBE has no dispersion, so it binds large fragments too weakly. A star marks what is adsorbed. Each fragment is alone in its cell on a clean face, where a film that grows is crowded and rough. Energies are electronic, with no zero-point energy unless they say so. The slab is Co64, with its lowest 32 atoms held, in a cell of 0.85 nm² by 22.5 Å, with a dipole correction. Its k-mesh is 2×2 shifted for structures and 3×3 shifted for energies, which are extrapolated from a Gaussian smearing of 0.2 eV. Each energy had a search for lower electronic states. rev-vdW-DF2's also tested for a magnet, and the other methods have spin only where it found one. Wavenumbers are with the slab held still, so by the reduced mass the stretch of a bond to one of its atoms is too low, by up to about half where that atom is much the lighter. Reactants and products are each at their lowest found, and apart, from runs that aren't among those timed here. Atoms count as bonded within 1.22 times the sum of their covalent radii plus 0.1 Å, and hollows of different stacking aren't told apart.", "search": "The learned potential PET-MAD began 18 scans and 40 guesses with the bonds half made, and refined the lowest, which it also tried at 24 other places. Another learned potential climbed from 32 copies of the lowest tops. DFT tried 2 of the lowest paths, and a lower one may exist. Moves between sites and conformers are taken to be faster than the step. One calculator jumped between all these structures, which is the likely cause of any warning on its trajectory's energy.", "known_errors": ["Against 15 barriers of small molecules on Ru, Rh, Ir and NiAl, derived from measurements (three are those of functionals that match molecular beams, one of them RPBE), the mean absolute error was 0.41 eV (46% of the mean size) in rev-vdW-DF2, 0.50 (55%) in r²SCAN+rVV10, 0.35 (39%) in optB88-vdW and 0.16 (18%) in RPBE. On average rev-vdW-DF2 put the 7 from the gas 0.56 eV (77%) too low, the 5 splittings on the surface 0.29 eV (31%) too low and the 3 recombinations 0.28 eV (22%) too high. In rev-vdW-DF2, 29 differences between them of over 0.2 eV (0.87 on average) were 58% off, and 86% had the right sign. So rev-vdW-DF2 missed our pass mark (0.2 eV and 25%, with differences under 50% off and 85% right in sign). RPBE met it. Trends between faces are barely tested. No measured case had a halogen, a precursor or a large ligand, or was on Mo or a silicide.", "A random 162 steps were searched again on PET-MAD alone, about three times as hard and from another seed. In rev-vdW-DF2 its top was over 0.1 eV lower (about 14% of a typical barrier) in 24, and that much higher in 11. Only 10 of the lower ones were converged saddles that lead to the products, and those were at most 0.5 eV lower.", "As a test of the program alone, VASP made r²SCAN+rVV10 single points on the same structures for 1099 steps of smaller fragments without spin. Its barriers differed from our DFT code's by a mean 0.004 eV (0.6% of their mean size), and by at most 0.03."], "outcome": "The top is a saddle that was converged on DFT's forces, with a negative curvature along its mode. DFT relaxations from its two sides gave the structures before and after it. Those could stop at 0.05 eV/Å, so either may be a shelf and no true minimum.", "top_above_the_reactants_eV": {"rev-vdW-DF2": 0.88, "r²SCAN+rVV10": 1.04, "optB88-vdW": 0.95, "RPBE": 1.08, "range": "0.20 eV, 20% of their mean size (0.16 eV without RPBE)"}, "reaction_energy_eV": {"rev-vdW-DF2": 0.01, "r²SCAN+rVV10": 0.04, "optB88-vdW": 0.12, "RPBE": 0.31, "range": "0.30 eV, 250% of their mean size (0.11 eV without RPBE)", "signs": "too near zero to tell"}, "rates": {"about": "By transition-state theory, at kT/h over the highest in free energy of the top and the two sides, with no tunnelling, diffusion or count of equivalent paths. Where two fragments meet, a constant is per site, and is to be multiplied by both coverages. The adsorbate's atoms vibrate harmonically on a rigid slab, with imaginary modes and those under 50 cm⁻¹ raised to that, which understates the entropy of what is loosely bound.", "°C": [200, 300, 400], "forward": {"rev-vdW-DF2_zero_point_change_to_the_top_eV": -0.16, "rev-vdW-DF2_prefactor_over_the_top_at_300_°C_per_s": "3.1e+12", "log10_rate_constant_per_s": {"rev-vdW-DF2": [4.8, 6.2, 7.2], "r²SCAN+rVV10": [3.1, 4.8, 6.0], "optB88-vdW": [4.0, 5.5, 6.6], "RPBE": [2.6, 4.4, 5.7], "range": [2.2, 1.8, 1.5], "range_without_RPBE": [1.7, 1.4, 1.2]}}, "backward": {"rev-vdW-DF2_zero_point_change_to_the_top_eV": 0.01, "rev-vdW-DF2_prefactor_over_the_top_at_300_°C_per_s": "1.0e+13", "log10_rate_constant_per_s": {"rev-vdW-DF2": [3.5, 5.2, 6.4], "r²SCAN+rVV10": [2.2, 4.2, 5.5], "optB88-vdW": [4.0, 5.6, 6.7], "RPBE": [4.6, 6.1, 7.2], "range": [2.4, 1.9, 1.7], "range_without_RPBE": [1.8, 1.4, 1.2]}}}, "in_rev-vdW-DF2": {"apart": {"CH3NHCCH2*": "C to 1 Co; C to 2 Co; N to 1 Co", "CH2CNHCH2*": "C to 1 Co; C to 3 Co (×2); N to 1 Co", "H*": "H to 3 Co"}, "along_the_path": {"before": {"eV_against_the_top_on_the_structures_mesh": -0.81, "parting_C7–H8_Å": 1.1, "bonded": "C to 1 Co; C to 3 Co; N to 1 Co"}, "top": {"eV_against_the_top_on_the_structures_mesh": 0.0, "parting_C7–H8_Å": 1.5, "bonded": "C to 1 Co (×2); C to 3 Co; N to 1 Co; H to 1 Co"}, "after": {"eV_against_the_top_on_the_structures_mesh": -0.4, "parting_C7–H8_Å": 2.26, "bonded": "C to 1 Co (×2); C to 2 Co; N to 1 Co; H to 3 Co"}}, "at_the_top": {"bonds_to_the_slab_Å": {"C1–Co(s)": [2.07], "C4–Co(s)": [1.9, 2.15, 2.34], "N5–Co(s)": [2.06], "C7–Co(s)": [2.15], "H8–Co(s)": [1.57]}, "own_bonds_Å": {"C1–C4": 1.42, "C4–N5": 1.43, "N5–C7": 1.46}, "bader_charge_e": -0.58, "bader_charges_e": {"C1": -0.17, "C4": 0.01, "N5": -1.04, "C7": 0.18}, "work_function_eV": {"clean": 5.21, "with_it": 4.06}, "d_band_centre_of_the_bonded_atoms_when_clean_eV": -1.39, "moment_of_the_cell_μB": {"clean": 106.89, "with_it": 104.82}, "largest_move_of_a_slab_atom_Å": 0.1, "wavenumbers_cm-1": "938i 131 156 176 268 285 356 381 480 497 556 621 689 762 834 880 1025 1059 1117 1194 1222 1371 1400 1416 1701 2949 2952 3015 3032 3299", "structure_Å": "C1 0.00 0.00 2.10; H2 -0.11 0.84 2.81; H3 0.89 -0.62 2.29; C4 -1.16 -0.62 1.56; N5 -2.44 -0.15 2.00; H6 -2.41 0.56 2.74; C7 -3.50 -1.13 2.15; H8 -4.69 -1.10 1.24; H9 -4.22 -0.76 2.89; H10 -3.12 -2.12 2.46; Co(s) -0.02 0.47 0.09; Co(s) -1.22 -1.75 0.03; Co(s) -2.54 0.49 0.04; Co(s) -3.78 -1.70 0.10"}}, "run_times": ["a search for a fragment's poses with the learned potential PET-MAD (74 atoms): 536 s on 16 vCPUs (AMD EPYC).", "a search for a step's saddles with the learned potential PET-MAD (74 atoms): 1,450 s on 16 vCPUs (Intel Xeon).", "rev-vdW-DF2 search for a saddle and its ends in our DFT code, with the learned potential PET-MAD choosing the steps (74 atoms): 1,071 s on 16 vCPUs (Intel Xeon).", "rev-vdW-DF2 relaxation of a slab in our DFT code (64 atoms): 82 s on 16 vCPUs (Intel Xeon).", "rev-vdW-DF2 single point on a slab in our DFT code, with a search for lower electronic states, 3 runs (64 to 74 atoms): 138 to 294 s each on 16 vCPUs (Intel Xeon).", "r²SCAN+rVV10 single point on a slab in our DFT code, with a search for lower electronic states, 2 runs (64 to 74 atoms): 241 to 508 s each on 16 vCPUs (AMD EPYC).", "optB88-vdW single point on a slab in our DFT code, with a search for lower electronic states, 2 runs (64 to 74 atoms): 258 to 277 s each on 16 vCPUs (AMD EPYC, Intel Xeon).", "RPBE single point on a slab in our DFT code, with a search for lower electronic states, 2 runs (64 to 74 atoms): 124 to 126 s each on 16 vCPUs (AMD EPYC).", "searches for saddles and their ends with a learned potential, and not DFT (74 atoms): 15 s on one shared H100.", "rev-vdW-DF2 force constants of an adsorbate by finite differences in our DFT code, 2 runs (74 atoms): 882 to 1,307 s each on 16 vCPUs (AMD EPYC)."]}